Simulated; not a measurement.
{"formula": "ScPdPt2", "space_group": "P4/mmm", "property": "phonon-limited electrical resistivity", "method": {"name": "Harmonic phonons and their coupling to the electrons by linear response in PBEsol, with spin–orbit coupling, and then the Boltzmann equation, whose result our own script scales to the converged plasma energy", "program": "dft", "known_error": "In our tests on 16 heavy metals it gave 0.6 to 1.3 times the measured resistivities, and typically 0.85 times."}, "notes": ["Pd and Pt are ordered here on sites with like surroundings, over which a real sample may mix them at random. The resistivity is the ordered model's. Scattering by disorder is left out, and can far outweigh the phonons', so the disordered alloy's may be many times higher.", "The mesh of phonons stands for a supercell 12 Å wide. The electrons' smearing of 0.4 eV, with which the phonons were calculated, can hide a weak charge-density wave. For the sums over the Fermi surface, the phonons and their coupling were interpolated onto a much denser mesh.", "The resistivity that is given without an axis is the inverse of the conductivity's mean over directions, the mean free path is a mean too, and the plasma energy a root mean square.", "In our tests on 19 superconductors, which were without spin–orbit coupling, λ in PBEsol missed the value inferred from experiment by a factor of 1.4 on average.", "It's in PBEsol since we don't run r²SCAN's linear response with spin–orbit coupling."], "caution": "Some of these results are doubtful; see the notes after them.", "structure": {"cell": {"a": 3.967, "c": 3.996}, "sites": [["Sc", "1a", 0, 0, 0], ["Pd", "1c", 0.5, 0.5, 0], ["Pt", "2e", 0, 0.5, 0.5]], "relaxed_in": "r²SCAN", "starting_structure": "a calculated one from the Alexandria database"}, "values": {"resistivity_300K_microohm_cm": 20, "resistivity_by_axis_300K_microohm_cm": {"a": 19, "c": 20}, "resistivity_rise_300K_percent_per_K": 0.35, "resistivity_77K_microohm_cm": 3.4, "resistivity_of_8nm_wire_along_best_of_three_axes_300K_microohm_cm": 28, "current_weighted_mean_free_path_300K_nm": 7.2, "drude_lifetime_300K_fs": 14, "electronic_thermal_conductivity_by_wiedemann_franz_300K_W_per_m_K": 37, "plasma_energy_eV": 4.3, "plasma_energy_by_axis_eV": {"a": 4.3, "c": 4.1}, "root_mean_square_fermi_speed_1e6_m_per_s": 0.36, "states_of_both_spins_at_fermi_level_per_eV_per_atom": 0.84, "electron_phonon_coupling_lambda": 0.3, "transport_electron_phonon_coupling": 0.31, "phonon_energy_below_which_half_of_the_transport_coupling_lies_meV": 14, "phonon_energy_below_which_half_of_the_resistivity_at_77K_lies_meV": 13}, "ground_state": {"method": "r²SCAN", "program": "dft", "energy_above_hull_meV_per_atom": 0, "magnetic_order": "none"}, "notes_on_the_results": {"notes": ["The values aren't for the structure given, but for the one to which it relaxes again in PBEsol without spin–orbit coupling, where its volume is 2.1% smaller.", "The density of states is averaged over much less than 0.1 eV, and a mean over that range differs from it.", "In μΩ cm, the resistivity is 1207 times the transport coupling, λ_tr, over the square of the plasma energy in eV, times 0.97 for how fully 300 K excites the phonons, and times 0.98 for the rest: the current favours the states that scatter least, and the bands change within kT of the Fermi level. The rise with temperature and the value at 77 K are by Ziman's formula, which at 77 K lay 10 to 80% above the full Boltzmann equation in our tests.", "The wire is a square one along a, the best of three directions at right angles, whose walls scatter every electron diffusely. Wires in other directions may differ: in our two tests on cubic metals, they gave up to 7% more in NiAl, and about twice as much in ReO₃.", "The mean free path isn't scaled to the converged plasma energy, and its convergence with the mesh for the Fermi surface wasn't checked. With an eighth of the points on the mesh for the Fermi surface, the resistivity comes out within 1%, and the wire's differs by 1%. The full mesh's density of states is within 3% of the converged one. The phonons' own mesh wasn't refined. The phonons were calculated directly at none of the wavevectors that would double the primitive cell, so an instability there could be missed."]}, "run_times": {"this_property": ["PBEsol single point (4 atoms, 128 k-points): 5 s on 4 vCPUs (Intel Xeon).", "PBEsol relaxation, 2 runs (4 atoms): 11 s (588 k-points, 6 steps) and 22 s (3,528 k-points, 5 steps) on 4 vCPUs (Intel Xeon).", "PBEsol+SOC DFPT electron–phonon coupling with its ground state, Boltzmann resistivity and Eliashberg equations (4 atoms, 9×9×9 k-mesh, 3×3×3 q-mesh, 22×22×22 fine k- and q-mesh): 8.5 min on 60 vCPUs (Intel Xeon).", "Together these used 8.5 vCPU-hours."]}}